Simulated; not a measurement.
{"formula": "MgZn2N2", "space_group": "P-3m1", "property": "point defect", "of": {"defect": "Mg on Zn's site"}, "method": {"name": "r²SCAN supercell at one k-point, searched from several starting structures in PBEsol, relaxed in VASP, given its energies by single points in our DFT code, corrected for its size, and set against HSE06's band edges", "program": "VASP 6.6.1 for the supercells' structures, with our DFT code for their energies, our DFT code for the band edges and the permittivity, and pydefect 0.10.1 for the correction", "known_error": "This sort of defect wasn't checked systematically, but donors' levels deeper than 0.1 eV were 0.4 eV from measured ones on average, and anion vacancies' 0.6 eV; formation energies were 0.5 eV off for Schottky and Frenkel pairs, nearly all in halides, and a like calculation of neutral oxygen vacancies was 0.8 eV off. All those tests but the oxygen vacancies' had VASP's energies for the supercells, and not our DFT code's. The cells weren't relaxed again in our DFT code, which would usually change the energies only slightly."}, "notes": ["Charges from +2 to −2 were calculated, in a supercell of 90 atoms whose images lie 9.9 Å apart. There, at one mean-value k-point, away from Γ, VASP relaxed 16 defect structures with PBEsol, and then, with r²SCAN, the best at each charge that the defect held. A relaxation stops, often at its first step in the second functional, once it is predicted to gain under 4 meV more in the first or 8 meV in the second, and that gain is counted. One that runs out of steps may have up to 50 meV left. The size correction (after Kumagai and Oba) uses a static permittivity of 18 to 59 by axis.", "An electron that might trap itself beside it wasn't sought. Only the nearest neighbours are listed, so longer bonds may be left out."], "caution": "Some of these results are doubtful; see the notes after them.", "values": {"host_band_gap_eV": 1.45, "stable_charges": [0], "transition_levels": [], "formation_energy_with_fermi_level_at_valence_band_top_eV": {"0": 0.28}, "formation_energy_with_fermi_level_in_mid_gap_eV": 0.28, "growth_for_these_energies": {"chemical_potentials_from_elements_at_0_K_eV": {"Mg": -1.62, "Zn": 0.0}, "in_equilibrium_with": ["the phases into which the crystal would decompose, in its place", "elemental Zn", "solid Zn₃N₂ from the Materials Project", "solid Mg₃Zn₃N₄ from our own calculations"]}}, "structure": {"cell": {"a": 3.309, "c": 5.73}, "sites": [["Mg", "1a", 0, 0, 0], ["Zn", "2d", "1/3", "2/3", 0.3476], ["N", "2d", "1/3", "2/3", 0.7665]], "relaxed_in": "r²SCAN", "starting_structure": "a calculated one from the Alexandria database"}, "ground_state": {"method": "r²SCAN", "program": "our DFT code", "energy_above_hull_meV_per_atom": 30, "magnetic_order": "none"}, "notes_on_the_results": {"notes": ["Aligned by the mean electrostatic potential, HSE06's valence-band top lies 0.64 eV below r²SCAN's, and its conduction-band bottom 0.10 eV above r²SCAN's, whose gap is 0.71 eV with the supercell's settings. Unless it is said below, a deep level stays put while those edges move, so its depth changes by that edge's shift.", "The formation energies and levels are from single points in our DFT code with r²SCAN, at the same k-point, on the structures that VASP relaxed: the perfect cell's and the defect's at charges of +2 and 0. The elements' energies are our DFT code's too, as the chemical potentials are. The structures, the spins and the orbitals that decide which states count are VASP's. So are r²SCAN's own gap and band edges above.", "The defect is neutral at every Fermi level, with no level in the gap.", "At a charge of 0, it has 4 N at 2.06 to 2.20 Å, where Zn had 4 N at 2.02 to 2.40 Å.", "By these energies the crystal can't form from N₂ at 1000 K and 1 bar (−1.03 eV for N), so, of the growths that its competing phases allow, the one that needs the least of that gas is taken, whether or not it is the best. These energies put the crystal 30 meV per atom above its competing phases of other formulas, so it is taken as level with them, which narrows the chemical potentials' range or fixes them.", "With the Fermi level at the valence-band top, the formation energy is 2.16 eV at a charge of +2. By these runs that charge is never stable, and in a larger cell the defect may not keep it.", "The remaining notes are on the crystal's structure and ground state.", "At its size, the gap in r²SCAN is typically 20 to 40% too narrow, by our tests, and can be under half the real one."]}, "run_times": {"this_property": ["Our DFT code, r²SCAN single point (5 atoms, 196 k-points): 4 s on 4 vCPUs (AMD EPYC).", "Our DFT code, HSE06 single point (5 atoms, 320 k-points): 12 s on 16 vCPUs (AMD EPYC).", "Our DFT code, r²SCAN single point with band energies (5 atoms, 375 k-points, bands at 4 k-points): 5 s on 4 vCPUs (AMD EPYC).", "Our DFT code, r²SCAN DFPT Γ-point phonons, permittivity and Born charges with their ground state (5 atoms, 847 k-points, further k-points of its own for the field's response): 34 s on 4 vCPUs (Intel Xeon 6975P-C).", "pydefect, finite-size charge corrections, 16 runs: 2 to 4 s each on 4 vCPUs (AMD EPYC), summing to 38 s.", "Our DFT code, r²SCAN single point, 3 runs (90 atoms, 1 k-point): from 47 s to 49 s on 4 vCPUs (Intel Xeon), summing to 2.4 min.", "Its runs, timed or not, include those on the perfect crystal, and any on an element, but not those behind its hull of competing phases."]}}